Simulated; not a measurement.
{"title": "Selective deposition: binding and first reactions of MoO₂Cl₂ [dichlorodioxomolybdenum] on bare W(110)", "notation": "A star marks what is bound to the surface.", "series": [{"series": "Selective deposition: MoO₂Cl₂ [dichlorodioxomolybdenum] on each surface", "what_changes": "the surface"}, {"series": "Selective deposition: each precursor on bare W(110)", "what_changes": "the precursor"}], "method": {"slab": "The slab was cut from the bulk crystal, with 4 atomic layers. The lowest 2 are held at the bulk's places. For this record DFT relaxed all but the 32 held atoms of the slab's 64 (W₆₄), in a periodic cell of 10.95 by 10.95 Å at 109° (1.13 nm²) that is 25 Å high.", "dft": "Plane-wave PAW DFT, with a cutoff of 540 eV (around which the plane waves fade out), a 3×3 mesh of k-points centred on Γ, Gaussian smearing of 0.2 eV and a dipole correction. Each gas is one molecule in a box, at the same cutoff. Structures were converged on r²SCAN+rVV10's own forces, to 0.03 eV/Å unless a doubt says otherwise, by our optimiser, in which a learned potential only chooses the next point. Each energy is then a single point with a search for lower electronic states, magnetic ones included. The values in optB88-vdW, rev-vdW-DF2 and RPBE are such single points on r²SCAN+rVV10's structures, and not those methods' own minima or saddles. RPBE has no dispersion term, so can put a state that dispersion binds, as it does a large adsorbed molecule, far too high.", "search_for_poses": "Poses of the whole molecule were proposed by the learned potential PET-MAD-S 1.6.0 and another learned potential, from 208 starts and by brief heating. DFT relaxed 7 of the lowest. The bound state is the lowest that stayed whole, of those and of the reactions' own starts, and a lower one may exist.", "search_for_reactions": "The sorts of reaction were chosen by rule, from the molecule's groups and the face's sites. Each was searched with the potential PET-MAD (PET-MAD-S 1.6, learned from r²SCAN without spin), with D3(BJ) added, from many docked starts at a few sites of each kind and from the lowest poses, by climbing from half-made bonds and by driving them. DFT followed the likeliest paths of the likeliest sorts, going by their tops and by how firmly their products are held. A product is its own path's, and a lower one may lie at another site. A saddle has a negative curvature in DFT, and was followed down on both sides. No barrier was searched for between the gas, the bound state and a path's own start. A lower path, or another reaction altogether, may exist.", "warnings": "The optimiser's points go through the program's interface for dynamics, which can warn of a trajectory's energy whenever the search jumps to an unrelated structure. A real change of electronic state at a given structure shows against its single point, and is then listed as a doubt.", "states": "All of these are r²SCAN+rVV10's, unless a key names another method. An atom's number is its place in the cell, and a bonded neighbour is any atom within about 1.3 times the sum of the covalent radii, which at a saddle can be a mere contact. Energies count from the surface before the step, with any arriving gas far away. An imaginary wavenumber is from DFT's curvature along a direction that the optimiser's model gave, so its size is a lower limit. Atoms' moments are Hirshfeld's. Where a molecule has no bound empty level, its LUMO is a state of its box. A d band's centre is taken from 10 eV below the Fermi level to 5 eV above. The dipole is the whole cell's, and is positive where its positive end is on top. Positions are those of the molecule and the atoms that hold it, with the vacuum along +z."}, "known_errors": ["This method's transition states missed our check against measurements: r²SCAN+rVV10 put 18 of 19, mostly of small molecules on silicon and metals, lower against the gas than experiments do, and was off by 0.38 eV on average (76% of their mean size, or 3.7 decades in a rate at 250 °C), and rev-vdW-DF2 by 0.30 eV (59%). A second check judged r²SCAN+rVV10's mean errors by pass marks that we fixed beforehand. Its measurements are mostly of small molecules, and its desorptions mostly of weakly bound ones, near 200 K. The 55 free-energy barriers to desorption from metals were 22% off, mostly too high, which passes, but is no better than guessing one value for all (rev-vdW-DF2 was 30% off, mostly too low, and misses). Without Au and Ag r²SCAN+rVV10's error is 32%, which would miss. The 31 on bare oxides and graphite were 18% off, which passes (rev-vdW-DF2 was 29% off, and misses). The 20 prefactors of desorption were 1.5 decades off, mostly too high, which only just passes, but is no better than guessing one value for all. The 16 free-energy barriers to a first reaction on metals were 26% off, mostly too low, which misses (rev-vdW-DF2 was 26% off, mostly too low, and misses). The 14 free-energy barriers to a layer's decomposition on metals were 51% off, mostly too high, which misses, and is no better than guessing one value for all (rev-vdW-DF2 was 50% off, and misses). The worst was four times too high, in a perfect layer that left its fragments no free site, and 3 more layers gave no value. The 10 chances that a precursor reacts at a collision were 4.2 decades off, too high in 8, which misses, and is no better than guessing one value for all (rev-vdW-DF2 was 4.0 decades off, too high in 8, and misses). About half of those references are our estimates from the dose that saturates a face, whereas the calculation is for its best site. The 12 chances that H₂ or CH₄ reacts at a collision with a metal were 1.6 decades off, too high in 12, which passes (rev-vdW-DF2 was 1.0 decades off, too high in 10, and passes). The 43 full layers' densities were 27% off, which misses. On metals the outcome was right for 42 of 43 molecules that react on heating, and 18 of 27 that leave whole, which misses. Another 5 of its slowest cases hadn't ended. No rate was checked for a precursor of Mo, Ru or Hf, on a native oxide, or for any precursor on a layer.", "In r²SCAN+rVV10, 39 bound states moved by 0.02 eV on average (1% of the binding), and by 0.2 eV at most. The tops of 34 fastest reactions moved by 0.11 eV (11% of the barrier): four were lower by 0.1 to 0.5 eV, and three were higher, the worst by 0.8 and 1.2 eV. Once a slower reaction's top fell by 0.5 eV, which made it the fastest. Both searches share their potentials and their rules for sites, so they can miss the same path.", "Outside the rates, energies are electronic ones, extrapolated to no smearing, with no zero-point, thermal or entropy terms and no spin–orbit coupling. They hold for this slab and coverage, and the slab's size wasn't varied for this case.", "The face is one ideal slab, without steps, defects or impurities other than any that its description names, and it carries one such molecule in each cell.", "These are calculated steps on ideal slabs, and no forecast of whether or where a film grows, even where the methods agree. A rule that we built on such steps called 22 of 50 published cases of selective deposition rightly (44%), where always saying “no selectivity” gets 25."], "binding": {"value": {"quantity": "adsorption energy, which is negative where it binds. With its sign turned it's the barrier to desorption, if none lies in the way of adsorption", "eV": {"r²SCAN+rVV10": -5.16, "optB88-vdW": -4.55, "rev-vdW-DF2": -4.6, "RPBE": -2.73}, "agreement": "The slab's 3 methods with dispersion agree on the sign, and span 0.61 eV, or 12% of r²SCAN+rVV10's value. RPBE, without dispersion, has the same sign as r²SCAN+rVV10."}, "relaxed_poses_above_the_lowest_in_r²SCAN+rVV10_eV": "0.00 (it reacted), 0.63 (it reacted), 0.63 (it reacted), 0.63 (it reacted), 0.81, 1.05, 1.18. These are the relaxations' own energies, before any search for a lower magnetic state.", "held_by": "3 bonds between its Mo and the face's W, 2 bonds between its O and the face's W and 4 bonds between its Cl and the face's W", "shortest_distances_Å": {"its Mo to the face's W": 2.45, "its O to the face's W": 1.96, "its Cl to the face's W": 2.56}, "its_most_stretched_bond": "Mo–Cl, by 20%", "states": {"the surface alone": {"bonded_neighbours_Å": {"W49": "10 W at 2.68 to 3.16", "W50": "10 W at 2.68 to 3.16"}, "bader_charges_e": {"W49": -0.06, "W50": -0.06}, "work_function_eV": 4.99, "d_band_centres_from_the_fermi_level_eV": {"W49": -0.2, "W50": -0.2}, "dipole_e_Å": 0.06}, "the free molecule": {"bonded_neighbours_Å": {"Mo65": "O67 1.68, O66 1.68, Cl69 2.25, Cl68 2.25", "O67": "Mo65 1.68"}, "bader_charges_e": {"Mo65": 2.46, "O67": -0.75}, "homo_lumo_gap_eV": {"r²SCAN+rVV10": 4.18}}, "the bound molecule": {"bonded_neighbours_Å": {"W49": "Mo65 2.45, 10 W at 2.61 to 3.18", "W50": "O67 1.96, 10 W at 2.70 to 3.29, Mo65 2.83", "Mo65": "O67 1.85, O66 1.85, W49 2.45, W61 2.83, W50 2.83, Cl69 2.71, Cl68 2.71", "O67": "Mo65 1.85, W50 1.96"}, "bader_charges_e": {"W49": 0.1, "W50": 0.48, "Mo65": 1.31, "O67": -1.02, "sum over the atoms from the gas": -2.01}, "work_function_eV": 4.75, "dipole_e_Å": 0.2}}, "vibrations": {"method": "r²SCAN+rVV10, harmonic, with imaginary wavenumbers written as negative", "moving_atoms": "Cl2MoO2", "zero_point_energy_less_the_reactants_eV": 0.0, "wavenumbers_per_cm": [663, 654, 486, 450, 258, 239, 223, 202, 199, 180, 161, 106, 92, 75, 55]}, "positions_Å": "W49 3.67 5.15 12.50; W50 2.72 7.81 12.84; W52 4.58 2.56 12.70; W53 6.41 5.16 12.70; W54 5.49 7.75 12.66; W61 0.84 5.16 12.84; W64 1.82 2.56 12.66; Mo65 2.86 5.72 14.74; O66 1.09 5.17 14.78; O67 2.78 7.57 14.78; Cl68 5.52 6.17 14.88; Cl69 3.33 3.06 14.89"}, "reactions": [{"sort": "scission of its Mo–Cl bond", "equation": "MoO₂Cl₂ → MoO₂Cl* + Cl*", "reacting_bonds": {"where_the_path's_search_began": "over one W atom", "bonds_to_break": ["Mo65–Cl68"], "pairs_that_the_search_drew_together": ["Mo65–W52", "Cl68–W52"]}, "outcome": "No barrier was found along this path. DFT followed it downhill to the reacted state. It starts 0.39 eV below the reactants apart, with the gas's nearest atom 3.7 Å from one of the surface's. The product has a lower form, which a learned potential found and DFT relaxed, and the way to it wasn't calculated. The reaction energy is that form's.", "values": [{"quantity": "reaction energy with all the products on the surface, from the reactants apart", "eV": {"r²SCAN+rVV10": -5.53, "optB88-vdW": -4.9, "rev-vdW-DF2": -4.95, "RPBE": -3.4}, "agreement": "The slab's 3 methods with dispersion agree on the sign, and span 0.63 eV, or 11% of r²SCAN+rVV10's value. RPBE, without dispersion, has the same sign as r²SCAN+rVV10."}], "states": [{"state": "the path's start", "is": "no minimum, but the point from which DFT's free relaxation began, as the potential's search placed it", "energy_eV": -0.39, "lengths_Å": {"Mo65–Cl68": 2.26, "Mo65–W52": 4.71, "Cl68–W52": 3.75}}, {"state": "the path's end", "is": "a minimum", "energy_eV": -5.13, "lengths_Å": {"Mo65–Cl68": 3.54, "Mo65–W52": 2.71, "Cl68–W52": 2.67}, "bonded_neighbours_Å": {"W52": "Cl68 2.67, Mo65 2.71, 10 W at 2.71 to 3.22", "Mo65": "O67 1.83, O66 1.85, Cl69 2.29, W53 2.68, W52 2.71, W56 2.83, W49 3.38", "Cl68": "W64 2.47, W63 2.48, W52 2.67"}, "bader_charges_e": {"W52": 0.12, "Mo65": 1.44, "Cl68": -0.62, "sum over the atoms from the gas": -1.74}, "work_function_eV": 5.07, "dipole_e_Å": 0.0, "other_bonds_since_the_reactants": "W49–Mo65, W53–Mo65, W53–O66, W56–Mo65, W56–O67, W63–Cl68 and W64–Cl68 formed"}, {"state": "the settled product", "bonded_neighbours_Å": {"W52": "Mo65 2.58, 10 W at 2.69 to 3.23", "Mo65": "O67 1.82, O66 1.85, Cl69 2.28, W52 2.58, W56 2.83, W53 2.85, W49 3.45", "Cl68": "W63 2.48, W64 2.56, W59 2.57"}, "bader_charges_e": {"W52": 0.0, "Mo65": 1.43, "Cl68": -0.62}, "work_function_eV": 5.07, "dipole_e_Å": 0.0}], "positions_Å": {"the settled product": "W49 3.61 5.14 12.63; W52 4.56 2.58 12.67; W53 6.39 5.24 12.80; W56 7.33 2.52 12.82; W59 -0.03 0.01 12.67; W63 2.79 -0.03 12.65; W64 1.80 2.61 12.67; Mo65 5.61 3.44 14.87; O66 6.21 5.18 14.76; O67 7.19 2.54 14.80; Cl68 1.49 0.90 14.55; Cl69 4.02 2.86 16.40"}}, {"sort": "scission of its Mo–O bond", "reacting_bonds": {"where_the_path's_search_began": "with the molecule's Mo brought to a W atom bonded to ten W, and its O to a W atom bonded to ten W", "bonds_to_break": ["Mo65–O66"], "pairs_that_the_search_drew_together": ["Mo65–W64", "O66–W49"]}, "outcome": "One saddle was found on the path. The product has a lower form, which a learned potential found and DFT relaxed, and the way to it wasn't calculated. The reaction energy is that form's.", "values": [{"quantity": "barrier, from the bound molecule to the highest saddle", "eV": {"r²SCAN+rVV10": 0.13, "optB88-vdW": 0.26, "rev-vdW-DF2": 0.22, "RPBE": 0.34}, "agreement": "The slab's 3 methods with dispersion span 0.13 eV, or 100% of r²SCAN+rVV10's value."}, {"quantity": "energy of the highest saddle, from the reactants apart", "eV": {"r²SCAN+rVV10": -5.03, "optB88-vdW": -4.29, "rev-vdW-DF2": -4.37, "RPBE": -2.38}, "agreement": "The slab's 3 methods with dispersion agree on the sign, and span 0.74 eV, or 15% of r²SCAN+rVV10's value. RPBE, without dispersion, has the same sign as r²SCAN+rVV10."}, {"quantity": "largest rise to a saddle on the path itself", "eV": {"r²SCAN+rVV10": 0.3, "optB88-vdW": 0.25, "rev-vdW-DF2": 0.28, "RPBE": 0.18}, "agreement": "The slab's 3 methods with dispersion span 0.05 eV, or 17% of r²SCAN+rVV10's value."}, {"quantity": "reaction energy with all the products on the surface, from the reactants apart", "eV": {"r²SCAN+rVV10": -6.31, "optB88-vdW": -5.45, "rev-vdW-DF2": -5.58, "RPBE": -3.55}, "agreement": "The slab's 3 methods with dispersion agree on the sign, and span 0.86 eV, or 14% of r²SCAN+rVV10's value. RPBE, without dispersion, has the same sign as r²SCAN+rVV10."}], "notes": ["In the potential, 6 of the 22 paths that were found reached the product with no saddle."], "states": [{"state": "the saddle", "is": "a saddle", "energy_eV": -5.03, "lengths_Å": {"Mo65–W64": 2.74, "O66–W49": 2.03}, "imaginary_wavenumber_per_cm": 78, "bonded_neighbours_Å": {"W49": "O66 2.03, 10 W at 2.70 to 3.20", "W64": "Cl69 2.53, 10 W at 2.72 to 3.20, Mo65 2.74", "Mo65": "O67 2.21, O66 2.22, Cl69 2.40, Cl68 2.43, W61 2.42, W64 2.74, W60 2.84, W57 3.30", "O66": "W49 2.03, W61 2.09, Mo65 2.22"}, "bader_charges_e": {"W49": 0.36, "W64": 0.28, "Mo65": 1.01, "O66": -1.15, "sum over the atoms from the gas": -2.52}, "moments_muB": {"cell": 0.67, "W49": 0.0, "W64": -0.04, "Mo65": 0.69, "O66": 0.01}, "work_function_eV": 4.67, "dipole_e_Å": 0.25, "other_bonds_since_the_reactants": "W57–Mo65, W57–O67, W60–Mo65, W60–Cl68, W61–Mo65, W61–O66, W61–O67, W62–O67 and 1 more formed"}, {"state": "the settled product", "bonded_neighbours_Å": {"W49": "O66 2.02, 10 W at 2.67 to 3.21", "W64": "Cl69 2.59, 10 W at 2.71 to 3.22, Mo65 2.81", "Mo65": "O67 2.11, Cl69 2.36, W61 2.44, W60 2.47, W64 2.81, W57 3.01", "O66": "W50 2.01, W49 2.02, W61 2.12"}, "bader_charges_e": {"W49": 0.33, "W64": 0.29, "Mo65": 0.56, "O66": -1.16}, "work_function_eV": 4.54, "dipole_e_Å": 0.33}]}], "rates": {"about": "Rates are by transition-state theory, from each named method's energies on r²SCAN+rVV10's structures, with a value for each temperature. The spread is the range of the methods' logarithms. rev-vdW-DF2 and optB88-vdW are close kin, so their agreement shows little. Gases are ideal, with their translation, rigid rotation, symmetry number and spin. Calculated vibrations are r²SCAN+rVV10's harmonic ones, of the whole molecule and of the surface's light atoms that it engages. A small imaginary one counts as real, and any under 50 cm⁻¹ is raised to that. Estimated vibrations come from a rule of ours, which turns a gas's rigid motions into soft vibrations and is fitted to calculated ones, so their prefactors are only typical ones. On 919 calculated states, most of them outside that fit, it misses the free energy's thermal part by 12% on average (about 13-fold in a rate at 280 °C), and by far more with bulky ligands, so it's shifted to match a like calculated state where there is one. Every site is taken to cover 0.2 nm², to match the calculated one, to ignore its neighbours and to trap each molecule that strikes it while it's empty. Desorption follows from that by detailed balance. “At once” marks a constant over kT/h, about 10¹³ s⁻¹, where this theory fails and no spread is given. A reaction's rate is how fast an unreacted site is converted for good, if that were its only reaction. A product can fall back until its by-product leaves, or until a further step uses it up, which is assumed to take a second. Only the time that a site spends unreacted is counted, so a rate can exceed that step's. A reaction with no barrier, whose product lies below the bound molecule, is taken straight from the gas, with no wait as that molecule, so its rate is an upper limit. The rate includes the wait for a molecule, so it can't exceed the collisions, and methods that all reach that limit may still differ on the barrier. Tunnelling, other conformers and a weakly bound molecule's free gliding are left out, so the spread isn't the whole error. These are single steps on an ideal face, and not rates of growth.", "celsius": [150, 250, 350, 450], "gas_pressure_Pa": 10, "log10_collisions_with_a_site_per_second": [4.3, 4.2, 4.2, 4.1], "the_whole_molecule": {"vibrations": "calculated", "entropy_of_adsorption_J_per_mol_K_at_250_C_and_1_bar": -193, "desorption": {"log10_prefactor_per_second_at_250_C": 18.1, "arrhenius_activation_energy_eV_at_250_C": {"r²SCAN+rVV10": 5.07, "rev-vdW-DF2": 4.51, "optB88-vdW": 4.46}, "log10_rate_constant_per_second": {"r²SCAN+rVV10": [-42.4, -30.8, -23.0, -17.4], "rev-vdW-DF2": [-35.7, -25.4, -18.4, -13.4], "optB88-vdW": [-35.1, -24.9, -18.0, -13.1], "spread": [7.3, 5.9, 5.0, 4.3]}}, "log10_share_of_sites_taken_if_it_did_not_react": {"r²SCAN+rVV10": [0.0, 0.0, 0.0, 0.0], "rev-vdW-DF2": [0.0, 0.0, 0.0, 0.0], "optB88-vdW": [0.0, 0.0, 0.0, 0.0], "spread": [0.0, 0.0, 0.0, 0.0]}}, "reactions": [{"equation": "MoO₂Cl₂ → MoO₂Cl* + Cl*", "note": "No barrier was found on the path to its product, so its rate is an upper limit.", "vibrations": "calculated", "log10_chance_that_a_colliding_molecule_reacts_before_it_leaves": {"r²SCAN+rVV10": [0.0, 0.0, 0.0, 0.0], "rev-vdW-DF2": [0.0, 0.0, 0.0, 0.0], "optB88-vdW": [0.0, 0.0, 0.0, 0.0], "spread": [0.0, 0.0, 0.0, 0.0]}, "log10_rate_per_site_per_second_if_it_were_the_only_reaction": {"r²SCAN+rVV10": [4.3, 4.2, 4.2, 4.1], "rev-vdW-DF2": [4.3, 4.2, 4.2, 4.1], "optB88-vdW": [4.3, 4.2, 4.2, 4.1], "spread": [0.0, 0.0, 0.0, 0.0]}}, {"vibrations": "calculated and estimated", "over_its_transition_state_from_the_bound_molecule": {"log10_prefactor_per_second_at_250_C": 12.9, "log10_rate_constant_per_second": {"r²SCAN+rVV10": [10.7, 11.1, 11.4, 11.6], "rev-vdW-DF2": [9.6, 10.2, 10.7, 11.0], "optB88-vdW": [9.2, 9.9, 10.4, 10.7], "spread": [1.5, 1.2, 1.0, 0.9]}}, "log10_rate_per_site_per_second_if_it_were_the_only_reaction": {"r²SCAN+rVV10": [4.3, 4.2, 4.2, 4.1], "rev-vdW-DF2": [4.3, 4.2, 4.2, 4.1], "optB88-vdW": [4.3, 4.2, 4.2, 4.1], "spread": [0.0, 0.0, 0.0, 0.0]}}]}, "run_times": ["placing of the adsorbate's starts, by geometry alone: 3 s on 4 vCPUs (AMD EPYC).", "relaxations with a learned potential, and not DFT, 2 runs (69 atoms): 2 to 35 s each on one shared H100.", "anneals by molecular dynamics, and relaxations with a learned potential, and not DFT, 3 runs (69 atoms): 33 to 80 s each on one shared H100.", "search for poses with the learned potential PET-MAD-S 1.6.0 and D3 (69 atoms): 762 s on 16 vCPUs (AMD EPYC).", "r²SCAN+rVV10 relaxation, with the learned potential PET-MAD choosing the steps, 10 runs (64 to 69 atoms): 106 to 731 s each on 16 vCPUs (AMD EPYC, Intel Xeon).", "r²SCAN+rVV10 single point, with a search for lower electronic states, 11 runs (64 to 69 atoms): 465 to 1,289 s each on 16 vCPUs (AMD EPYC).", "r²SCAN+rVV10 relaxation of a molecule in the DFT code, with the learned potential PET-MAD choosing the steps (5 atoms): 22 s on 8 vCPUs (AMD EPYC).", "r²SCAN+rVV10 single point of a molecule in the DFT code, with a search for lower electronic states (5 atoms): 33 s on 8 vCPUs (AMD EPYC).", "search for the step's paths with the learned potential PET-MAD and D3(BJ), 2 runs (69 atoms): 1,195 to 1,636 s each on 16 vCPUs (AMD EPYC).", "r²SCAN+rVV10 search for saddles and their ends in the DFT code, with the learned potential PET-MAD choosing the steps, 2 runs (69 atoms): 789 to 15,328 s each on 16 vCPUs (AMD EPYC).", "rev-vdW-DF2 single point, with a search for lower electronic states, 5 runs (64 to 69 atoms): 251 to 527 s each on 16 vCPUs (AMD EPYC, Intel Xeon).", "optB88-vdW single point, with a search for lower electronic states, 5 runs (64 to 69 atoms): 244 to 429 s each on 16 vCPUs (AMD EPYC).", "RPBE single point, with a search for lower electronic states, 5 runs (64 to 69 atoms): 258 to 466 s each on 16 vCPUs (AMD EPYC, Intel Xeon).", "rev-vdW-DF2 single point of a molecule in the DFT code, with a search for lower electronic states (5 atoms): 16 s on 8 vCPUs (AMD EPYC).", "optB88-vdW single point of a molecule in the DFT code, with a search for lower electronic states (5 atoms): 15 s on 8 vCPUs (AMD EPYC).", "RPBE single point of a molecule in the DFT code, with a search for lower electronic states (5 atoms): 9 s on 8 vCPUs (AMD EPYC).", "r²SCAN+rVV10 search for saddles and their ends in the DFT code, with the learned potential PET-MAD choosing the steps (69 atoms): 21,068 s on 32 vCPUs (AMD EPYC).", "r²SCAN+rVV10 single point, with a search for lower electronic states, 3 runs (69 atoms): 258 to 396 s each on 32 vCPUs (AMD EPYC, Intel Xeon).", "rev-vdW-DF2 single points on 3 structures in the DFT code, with a search for lower electronic states (69 atoms): 867 s on 32 vCPUs (Intel Xeon).", "optB88-vdW single points on 3 structures in the DFT code, with a search for lower electronic states (69 atoms): 806 s on 32 vCPUs (Intel Xeon).", "RPBE single points on 3 structures in the DFT code, with a search for lower electronic states (69 atoms): 731 s on 32 vCPUs (Intel Xeon).", "r²SCAN+rVV10 force constants by finite differences in the DFT code, 2 runs (69 atoms): 1,194 to 1,489 s each on 16 vCPUs (AMD EPYC).", "r²SCAN+rVV10 force constants by finite differences in the DFT code (5 atoms): 143 s on 8 vCPUs (AMD EPYC)."]}